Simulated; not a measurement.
{"formula": "Fe11Co5", "space_group": "P4/mmm", "property": "magnetocrystalline anisotropy and orbital moments", "method": {"name": "r²SCAN with spin–orbit coupling, in the projected form, by second variation, summed by tetrahedra, without the spins' canting", "program": "dft", "known_error": "On 20 ferromagnetic metals in our tests, given their measured structures and orders, it had the measured easy direction for 16 and the anisotropy constant within a factor of two for 10, but another order can reverse its sign. r²SCAN has no unique form for spins that can tilt. On 60 random magnets with small cells, in the DFT code but with smearing, older PAW data and coarser k-meshes, the spin–orbit part in its multicollinear form, which we trust less, differed from the projected form's by a median of 21%, and had the other sign for 6."}, "notes": ["The anisotropy field is 2K/M, the magnetic hardness is √(K/μ₀M²), and the bound on the energy product is for a coercivity as large as that field.", "The anisotropy is for 0 K, and includes the dipolar energy. We haven't tested the orbital moments against measurements.", "An element's sites are numbered as they come in the structure.", "The remaining notes are on the crystal's structure and ground state.", "r²SCAN puts the magnetic metals Cr, Fe and Co too low in energy beside many of their compounds, so one that has been made can seem unstable, most of all where that element is among its competing phases.", "r²SCAN can give a metal moments that are too large, or that the real one lacks, and can choose the wrong order."], "structure": {"cell": {"a": 5.686, "c": 5.662}, "sites": [["Fe", "1a", 0, 0, 0], ["Fe", "1b", 0, 0, 0.5], ["Fe", "1c", 0.5, 0.5, 0], ["Fe", "8r", 0.2513, 0.2513, 0.2507], ["Co", "1d", 0.5, 0.5, 0.5], ["Co", "2e", 0, 0.5, 0.5], ["Co", "2f", 0, 0.5, 0]], "relaxed_in": "r²SCAN", "starting_structure": "a calculated one from the Open Quantum Materials Database"}, "values": {"anisotropy_constant_MJ_per_m3": 0.12, "anisotropy_energy_meV_per_magnetic_atom": 0.0085, "easy_axis": "c", "direction_is_clear_of_the_k_point_error": true, "anisotropy_field_T": 0.12, "magnetic_hardness_parameter": 0.16, "bound_on_the_energy_product_kJ_per_m3": 227, "spin_magnetisation_T": 2.47, "orbital_moments_μB": {"spins along c": {"Fe1": 0.053, "Fe2": 0.052, "Fe3": 0.05, "Fe4": 0.05, "Co1": 0.067, "Co2": 0.067, "Co3": 0.071}, "spins along a": {"Fe1": 0.052, "Fe2": 0.05, "Fe3": 0.05, "Fe4": 0.05, "Co1": 0.068, "Co2": 0.066, "Co3": 0.069}}}, "ground_state": {"method": "r²SCAN", "program": "dft", "energy_above_hull_meV_per_atom": 4, "magnetic_order": "ferromagnetic"}, "notes_on_the_results": {"notes": ["Spin–orbit coupling is added to the collinear state by second variation. In r²SCAN the spin moments within atomic spheres are Fe1 2.71, Fe2 2.73, Fe3 2.65, Fe4 2.93, Co1 1.92, Co2 1.91, Co3 1.93 μB. The magnetic atoms are taken to be those of Fe1, Fe2, Fe3, Fe4, Co1, Co2 and Co3.", "The easy axis is c. Spins at right angles to it, along a, cost 0.0085 meV per magnetic atom more, so K = 0.119 MJ/m³, to within about 0.011 from the k-points and how they are summed.", "In meV per magnetic atom, the energy along a less that along c is made of +0.0074 from spin–orbit coupling in second variation with smearing, +0.0007 from removing the smearing and +0.0004 from the dipolar fields between the atoms (without a sample's shape). Half the change in each element's spin–orbit energy is Fe +0.0033, Co +0.0042. That splits what two elements cause together equally between them, and would add up to the first part if second order were exact.", "Orbital moments are means over a site's atoms, projected on orthogonalised (Löwdin) atomic orbitals, in second variation, and positive where parallel to the atom's spin.", "The dipolar part is summed over the spin density of the run without spin–orbit coupling. It leaves out each atom's field on itself, taking an atom to be all the points that lie nearest to it.", "In its projected form, r²SCAN sees the spin density only along the direction that is being tested, so a tilt of the spins away from that direction has no exchange field. Symmetry lets the spins cant when they lie along some of these directions. The projected form leaves out the energy of that canting, which can exceed the whole anisotropy, and reverse its sign.", "The finest k-mesh has 2,000 points. The directions' energies are summed on it by tetrahedra, which have no smearing but converge more slowly with the k-mesh. The density, the spin and orbital moments and the elements' shares have a Gaussian smearing of 0.1 eV. The PAW data and the cutoff, of 561 eV, are the defaults of the DFT code."]}, "run_times": {"this_property": ["r²SCAN single point (16 atoms, 250 k-points, spin-polarised): 14 s on 8 vCPUs (AMD EPYC).", "NumPy and SciPy, dipolar sum over the spin density: 3 s on 8 vCPUs (AMD EPYC).", "r²SCAN single point with force-theorem magnetic anisotropy, continued from the converged state (16 atoms, 250 k-points, 2,000-point k-mesh for the non-self-consistent bands, spin-polarised): 4.7 min on 8 vCPUs (AMD EPYC).", "Together these used 40 vCPU-minutes."]}}